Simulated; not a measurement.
{"formula": "W3MoSe8", "space_group": "P-6m2", "property": "band gap", "method": {"name": "HSE06, without phonons or spin–orbit coupling, but for the values that name the coupling", "program": "dft", "known_error": "In our tests on 150 semiconductors to which it gave 1 to 4 eV, HSE06 missed the measured gap by 0.3 eV on average, and was up to about 1 eV too narrow in ionic ones."}, "notes": ["HSE06's band edges were sought on its k-mesh, at points where the ground state's bands lie at or near their edges, and where its own levels pointed to a narrower gap. So a place that symmetry doesn't fix is usually taken from those bands, and is only rough.", "The change that spin–orbit coupling makes to the gap is from HSE06 made self-consistent with it.", "In our tests on 16 gaps under 4 eV, HSE06 with the coupling was 0.2 eV narrower than measured on average, and it can be 1 eV narrower in an ionic crystal.", "Coordinates of k are in the reciprocal axes of the conventional cell."], "structure": {"cell": {"a": 3.301, "c": 26.27}, "sites": [["W", "1a", 0, 0, 0], ["W", "2h", "1/3", "2/3", 0.2502], ["Mo", "1b", 0, 0, 0.5], ["Se", "2g", 0, 0, 0.1868], ["Se", "2g", 0, 0, 0.3136], ["Se", "2h", "1/3", "2/3", 0.0634], ["Se", "2h", "1/3", "2/3", 0.4369]], "relaxed_in": "r²SCAN+rVV10", "starting_structure": "a calculated one from the Alexandria database"}, "values": {"band_gap_eV": 1.43, "gap_type": "indirect", "valence_top_at": "Γ", "conduction_bottom_at": "near k = (0.18, 0.18, 0)", "least_direct_gap_eV": 1.63, "least_direct_gap_at": "K", "band_gap_with_spin_orbit_eV": 1.34, "least_direct_gap_with_spin_orbit_eV": 1.37}, "ground_state": {"method": "r²SCAN+rVV10", "program": "dft", "energy_above_hull_meV_per_atom": 1, "band_gap_eV": 1.04, "band_gap_with_spin_orbit_eV": 0.97, "magnetic_order": "none"}, "notes_on_the_results": {"notes": ["The remaining notes are on the crystal's structure and ground state.", "The crystal's relaxation began in space group P3m1 with 12 atoms in the primitive cell, and ended within 0.03 Å of the higher symmetry of space group P-6m2."]}, "run_times": {"this_property": ["HSE06 single point with band energies, 2 runs (12 atoms): 36 s (25 k-points, bands at 2 k-points) and 69 s (64 k-points, bands at 5 k-points) on 16 vCPUs (AMD EPYC).", "HSE06+SOC single point with band energies (12 atoms, 25 k-points, bands at 2 k-points): 2.1 min on 32 vCPUs (AMD EPYC).", "Together these used 96 vCPU-minutes."]}}